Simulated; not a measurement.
{"formula": "SrTiO3", "space_group": "P4mm", "property": "point defect", "of": {"defect": "Ti on Sr's site"}, "method": {"name": "r²SCAN supercell at one k-point, searched from several starting structures in PBEsol, relaxed in VASP, given its energies by single points in our DFT code, corrected for its size, and set against HSE06's band edges", "program": "VASP 6.6.1 for the supercells' structures, with our DFT code for their energies, our DFT code for the band edges and the permittivity, and pydefect 0.10.1 for the correction", "known_error": "This sort of defect wasn't checked systematically, but donors' levels deeper than 0.1 eV were 0.4 eV from measured ones on average, and anion vacancies' 0.6 eV; formation energies were 0.5 eV off for Schottky and Frenkel pairs, nearly all in halides, and a like calculation of neutral oxygen vacancies was 0.8 eV off. All those tests but the oxygen vacancies' had VASP's energies for the supercells, and not our DFT code's. The cells weren't relaxed again in our DFT code, which would usually change the energies only slightly. A capture's relaxation and emission peak are more sensitive to that."}, "notes": ["Where Ti has a partly filled d or f shell, its levels are less sure, since r²SCAN misplaces such a shell.", "Only the nearest neighbours are listed, so longer bonds may be left out. In such a compound of Ti, HSE06's gap may be too wide as well as too narrow, and the levels' depths err with it. The edges' error also passes into the formation energies of charged states, and of those with a shallow or localised carrier.", "The remaining notes are on the crystal's structure and ground state.", "The gap in r²SCAN is typically 20 to 30% too narrow, by our tests."], "caution": "Some of these results are doubtful; see the notes after them.", "structure": {"cell": {"a": 3.904, "c": 3.922}, "sites": [["Sr", "1a", 0, 0, 0], ["Ti", "1b", 0.5, 0.5, 0.4965], ["O", "1b", 0.5, 0.5, 0.0161], ["O", "2c", 0.5, 0, 0.516]], "relaxed_in": "r²SCAN", "starting_structure": "a calculated one from the Open Quantum Materials Database"}, "values": {"host_band_gap_eV": 3.36, "stable_charges": [2, 1, 0], "further_charges_may_be_stable": true, "transition_levels": [{"charges": "+2/+1", "above_valence_band_eV": 2.7, "below_conduction_band_eV": 0.66, "kind": "electron localised at the defect"}, {"charges": "+1/0", "above_valence_band_eV": null, "below_conduction_band_eV": null}], "formation_energy_with_fermi_level_at_valence_band_top_eV": {"+2": -4.59, "+1": -1.89, "0": null}, "formation_energy_with_fermi_level_in_mid_gap_eV": -1.24, "growth_for_these_energies": {"favours_the_defect": "most", "chemical_potentials_from_elements_at_0_K_eV": {"Ti": -1.4, "Sr": -2.82}, "in_equilibrium_with": ["solid Sr₂Ti₁₃O₂₂ (structure by analogy)", "solid SrTi₁₁O₂₀ from the Materials Project"]}, "opposite_growth": {"chemical_potentials_from_elements_at_0_K_eV": {"Ti": -8.85, "Sr": -5.11}, "in_equilibrium_with": ["O₂ gas at 1000 K and 1 bar", "solid Sr₄Ti₃O₁₀ from the Materials Project"], "adds_to_formation_energy_eV": 5.17}, "unpaired_electrons": {"+2": 0, "+1": 1}, "capture_of_a_carrier": {"charge_before": 1, "captures": "hole", "zero_phonon_line_eV": 2.7, "relaxation_energy_eV": 0.76, "mean_phonon_energy_meV": null, "huang_rhys_factor": null, "classical_barrier_to_nonradiative_capture_eV": null, "emission_peak_if_radiative_eV": 1.94, "emission_width_at_300_K_eV": 0.57}}, "ground_state": {"method": "r²SCAN", "program": "our DFT code", "energy_above_hull_meV_per_atom": 0, "magnetic_order": "none"}, "notes_on_the_results": {"notes": ["By its imaginary polar vibration the perfect crystal would distort at 0 K, and these numbers are for the undistorted form.", "Charges from +2 to 0 were calculated, in a supercell of 60 atoms whose images lie 9.6 Å apart. There, at one mean-value k-point, away from Γ, VASP relaxed twelve defect structures with PBEsol, and then, with r²SCAN, the best at each charge that the defect held. A relaxation stops, often at its first step in the second functional, once it is predicted to gain under 4 meV more in the first or 8 meV in the second, and that gain is counted. One that runs out of steps may have up to 50 meV left. The size correction (after Kumagai and Oba) uses a static permittivity taken as 109 to over 200 by axis. In our DFT code's perturbation theory with r²SCAN a polar vibration is imaginary, at 51i cm⁻¹, so the crystal has no static permittivity of its own, and that vibration is taken as real and very soft.", "Aligned by the mean electrostatic potential, HSE06's valence-band top lies 0.70 eV below r²SCAN's, and its conduction-band bottom 0.41 eV above r²SCAN's, whose gap is 2.25 eV with the supercell's settings. Unless it is said below, a deep level stays put while those edges move, so its depth changes by that edge's shift.", "The formation energies and levels are from single points in our DFT code with r²SCAN, at the same k-point, on the structures that VASP relaxed: the perfect cell's and the defect's at charges of +2 and +1, and also as the trapped electron distorts it. The elements' energies are our DFT code's too, as the chemical potentials are. The structures, the spins, the orbitals that decide which states count, the band masses and the relaxation that follows a capture are VASP's. So are r²SCAN's own gap and band edges above. Any other structure's energy is VASP's, plus the two codes' difference at the nearest of those charges.", "At the level (+2/+1) the electron is localised on a single Ti (one with 5 O neighbours). Its energy is taken from the orbital that it fills, in the distorted cell with that orbital empty, since r²SCAN would spread it out, and moves with the conduction-band bottom from r²SCAN to HSE06. The level (+1/0) isn't given: a further electron may well be held like the one before it, but this method can't show how deeply. It isn't known whether the defect can turn negative.", "At a charge of +2, it has 6 O at 1.91 to 2.90 Å, where Sr had 12 O at 2.72 to 2.81 Å (of which 6 O are now 3.01 to 3.67 Å away), and lies 1.0 Å off the site, and one O atom has moved 0.7 Å towards the defect's site. At a charge of +1 the defect has the localised electron. 86% of its orbital is on one Ti. The Ti's 5 bonds to O, of 1.91 to 2.02 Å, lengthen by between 1.35 and 1.69 Å. The Ti moves 2.23 Å relative to those neighbours.", "At a charge of +1 the defect can capture a hole from the valence-band top, which frees 2.70 eV. The atoms then rearrange, by 17.5 amu^½ Å in mass-weighted distance, and give 0.76 eV to phonons, so the emission peaks at 1.94 eV. Of that relaxation, 0.32 eV is the correction for the cell's size, mostly for the ions' polarisation beyond it. The motion and its forces are only those within the cell. An atom moves by 1.5 Å or more, so that distance is too long if a like site lies nearer. By the forces that set off that motion, the phonons' mean energy is 67 meV, and so the Huang–Rhys factor is 11. That makes the band 0.53 eV wide at half its height in the cold, and 0.57 eV at 300 K. The two states' parabolas cross 1.2 eV up, which is the classical barrier to capture without light. Any error in HSE06's gap passes into these energies. One pair of parabolas doesn't describe so long a move, so the phonons' energy, the Huang–Rhys factor and the barrier can't be trusted. In our tests in GaN, this method's emission peaks were 0.15 to 0.9 eV too low.", "These further numbers aren't settled. A state at a charge of 0 isn't counted, since some of the charge is in a band. If it is counted, then by r²SCAN's own states, at +2, +1 and 0, without the trapped one, (+1/0) lies 0.35 eV inside the conduction band. A carrier in a wide orbital is counted from its band edge there, and moves with it from r²SCAN to HSE06. The energy of so spread an electron depends on the cell. At its one k-point, the perfect crystal's lowest empty level lies 0.34 eV above the conduction-band bottom.", "These numbers aren't settled, and are only for information. With the Fermi level at the valence-band top, the formation energy came out at 1.46 eV or less at a charge of 0. A bound isn't a run's energy, but that of the next charge with a weakly bound carrier added.", "O₂ is taken as no richer than at 1000 K and 1 bar, and all else is at 0 K. With the Fermi level less than 2.30 eV above the valence-band top its energy is below zero, so it would form until it had pushed the Fermi level back."]}, "run_times": {"this_property": ["Our DFT code, r²SCAN single point, 6 runs: from 5 s (5 atoms, 128 k-points) to 75 s (60 atoms, 1 k-point, spin-polarised, charged cell) on 4 vCPUs, summing to 3.2 min.", "Our DFT code, HSE06 single point with band energies (5 atoms, 128 k-points, bands at 2 k-points): 11 s on 16 vCPUs (AMD EPYC).", "Our DFT code, r²SCAN single point with band energies, 2 runs (5 atoms, 384 k-points): 6 s (bands at 4 k-points) and 23 s (bands at 22 k-points) on 4 vCPUs.", "Our DFT code, r²SCAN DFPT Γ-point phonons, permittivity and Born charges with their ground state (5 atoms, 250 k-points, further k-points of its own for the field's response): 21 s on 4 vCPUs (AMD EPYC).", "pydefect, finite-size charge corrections, 15 runs: 2 to 5 s each on 4 vCPUs (AMD EPYC), summing to 45 s.", "Its runs, timed or not, include those on the perfect crystal, and any on an element, but not those behind its hull of competing phases."]}}